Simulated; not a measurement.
{"formula": "LuF3", "space_group": "P-3m1", "property": "orbital make-up of the electronic states", "method": {"name": "r²SCAN, with Löwdin's projections of the states", "program": "our DFT code", "known_error": "In our tests on 61 crystals, our DFT code and VASP agreed within 0.05 eV on a centre and 1 point on a share nine times in ten, but another choice of orbitals often changes a share by 10 to 60% of itself, and typically moves a centre by 0.1 eV, or by 0.3 for an early metal's d and 0.7 for a metal's p."}, "notes": ["Our DFT code projects the states on free atoms' orbitals, made orthogonal by Löwdin's method, and our own script averages over energy, so counts and shares are approximate.", "A shell's centre is the mean energy of the middle 80% of its filled states, over all its element's atoms, and its marks are the means around their 10% and 90% points. Its count includes its share of the bonds, so a formally empty shell has one too.", "What a shell has below the lowest energy that is counted, as in the 2s bands of N, O and F, is left out, so its count can be short.", "Energies are from the valence-band top, and states are counted down to −12 eV. A shell may have gaps between its marks, so its centre is a mean and needn't be a level. Weight in a distant band can pull a mark far out, and the centre too.", "The shares of the highest filled and the lowest empty state are means over any states that are degenerate with them. Those within 0.3 eV can differ, since a flatter band nearby can outweigh that state.", "The d shell of Lu is wide enough to take in part of the neighbours' states, so its weight in the filled states can be too high.", "r²SCAN puts Lu's filled 4f levels too high, so their centre is too shallow, and their share of the highest filled states can be too high.", "These states are calculated without spin–orbit coupling, which would split Lu 4f.", "The remaining notes are on the crystal's structure and ground state.", "r²SCAN puts Lu's filled 4f levels above fluorine's 2p band, so a fluoride's gap can be too narrow in r²SCAN. In our tests two Lu fluorides' gaps lay 1.2 to 1.3 eV under those with Y in place of Lu, against 0.2 to 0.3 in HSE06.", "The gap of a halide in r²SCAN is typically 25 to 35% too narrow, by our tests."], "caution": "Some of these results are doubtful; see the notes after them.", "structure": {"cell": {"a": 3.866, "c": 4.268}, "sites": [["Lu", "1a", 0, 0, 0], ["F", "1b", 0, 0, 0.5], ["F", "2d", "1/3", "2/3", 0.1095]], "relaxed_in": "r²SCAN", "starting_structure": "a calculated one from the Materials Project"}, "values": {"filled_shells": {"Lu 5d": {"electrons_per_atom": 0.9, "centre_eV": -3.12, "lower_mark_eV": -4.0, "upper_mark_eV": -1.6}, "Lu 4f": {"electrons_per_atom": 14.0, "centre_eV": -0.74, "lower_mark_eV": -1.4, "upper_mark_eV": -0.4}, "F 2p": {"electrons_per_atom": 5.6, "centre_eV": -2.34, "lower_mark_eV": -3.9, "upper_mark_eV": -0.9}}, "shares_within_0.3_eV_of_the_valence_band_top_percent": {"Lu 4f": 68, "F 2p": 31, "the rest": 1}, "shares_within_0.3_eV_of_the_conduction_band_bottom_percent": {"F 2p": 1, "the rest": 99}, "shares_of_the_highest_filled_state_percent": {"Lu 4f": 61, "F 2p": 38}, "shares_of_the_lowest_empty_state_percent": {"the rest": 100}}, "ground_state": {"method": "r²SCAN", "program": "our DFT code", "energy_above_hull_meV_per_atom": 65, "magnetic_order": "none"}, "notes_on_the_results": {"notes": ["The rest of the states lies in shells that aren't named, such as most elements' outer s, or in no orbital, as between the atoms. At the conduction-band bottom it is so large that the named shells are a poor description. Most metals' empty p shells aren't projected on, so their neighbours' counts and shares take in part of that weight.", "The remaining notes are on the crystal's structure and ground state.", "The crystal lies 65 meV per atom above another structure of this formula, one built by analogy with a form of ErF₃, in space group Pnma."]}, "run_times": {"this_property": ["Our DFT code, r²SCAN single point with density of states (4 atoms, 384 k-points, 3,757-point k-mesh for the density of states): 17 s on 4 vCPUs (Intel Xeon)."]}}